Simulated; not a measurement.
{"formula": "Tl2CdVF6", "space_group": "Fm-3m", "property": "refractive index and optical absorption", "method": {"name": "r²SCAN+U by independent particles, moved to HSE06's gap, without excitons, local fields, phonons or spin–orbit coupling", "program": "dft", "known_error": "We have no test on magnets, and in our tests on 54 other crystals with direct gaps over 1.2 eV, it missed the refractive index measured below the gap by 3% on average."}, "notes": ["Spin–orbit coupling, which is left out, may change the gap and this spectrum.", "HSE06 can hold up moments and open a false gap in a compound that is really a metal, as many with one d electron or a mixed valence are.", "The onsets share the error of HSE06's gap. In our tests on 44 magnetic insulators of 3d metals, HSE06 missed the measured gap, mostly an edge of absorption, by 0.7 eV on average, and was usually too wide.", "The remaining notes are on the crystal's structure and ground state.", "The ground state's two gaps alone don't show whether spin–orbit coupling has inverted the bands.", "In our tests on five chlorides and bromides, the gap in r²SCAN with a U was up to 1.5 eV too narrow. We have tested no fluoride, whose gap may be several eV too narrow.", "With spin–orbit coupling a gap in r²SCAN+U is usually too narrow, unless the bands are inverted, so it needn't be nearer the real one than the gap without.", "r²SCAN+U can choose the wrong magnetic order, or give one to a crystal that really has none."], "caution": "Some of these results are doubtful; see the notes after them.", "values": {"refractive_index_at_long_wavelengths": 1.78, "electronic_permittivity": 3.18, "refractive_index_at_589_nm": 1.82, "abbe_number": null, "onset_of_direct_absorption_at_1_per_μm_eV": 2.87, "onset_above_band_gap_eV": 1.34, "onset_of_direct_absorption_at_10_per_μm_eV": 5.5, "direct_absorption_at_589_nm_per_μm": 0.15, "efficiency_of_an_ideal_solar_cell_0.5_μm_thick_by_direct_absorption_percent": 6.1}, "structure": {"cell": {"a": 8.594}, "sites": [["Tl", "8c", 0.25, 0.25, 0.25], ["Cd", "4a", 0, 0, 0], ["V", "4b", 0.5, 0.5, 0.5], ["F", "24e", 0.2576, 0, 0]], "relaxed_in": "r²SCAN+U (U = 1 eV on V)", "starting_structure": "a calculated one from the Alexandria database"}, "ground_state": {"method": "r²SCAN+U", "program": "dft", "energy_above_hull_meV_per_atom": 30, "magnetic_order": "ferromagnetic", "kind_of_order_is_decided_in_this_method": false}, "notes_on_the_results": {"notes": ["Every transition is moved up by 0.88 eV, which makes the least direct gap 1.53 eV, as in HSE06. That is also its band gap.", "The transition across r²SCAN+U's least direct gap, at X, is forbidden or nearly so: its Kane energy 2|p|²/m is under 0.01 eV. No transition at that point up to 3.0 eV higher has a mean Kane energy of 1 eV.", "Direct absorption that is under 1 per μm, but can still matter in a thick piece, begins at the least direct gap of 1.53 eV.", "Up to 9 eV, the mean ε₂, smoothed by 0.1 eV, has peaks of 0.16 at 3.1 eV, 1.5 at 5.9 eV and 3.8 at 8.1 eV.", "Light of 589 nm lies above the direct gap, so the index there is the real part of a complex one, which we haven't tested and which can change fast with the wavelength. The index rises by 0.0414 from 656 to 486 nm, for an Abbe number of 19.8, which doesn't count, since the crystal absorbs at or near those wavelengths.", "Sunlight (AM1.5G) offers 28.0 mA/cm² above the band gap of 1.53 eV, of which a film 500 nm thick on a mirror, with no reflection at its front, absorbs 5.6. With only the radiative loss of a perfect absorber with that gap, a film's efficiency would be 6.1%. That is as uncertain as the absorption near the edge.", "The shift exceeds the gap that it corrects, so the strength of the absorption near the edge is uncertain. Where that absorption is strong, the index is uncertain too, even at long wavelengths. In a magnet one shift for all transitions is crude, and those within an ion's own shell, which colour many such crystals, are missing. With Tl, spin–orbit coupling could lower the edge by anything from almost nothing to about 1.2 eV, and no value from this spectrum is corrected for that. If p, d or f levels of Tl form a band edge, spin–orbit coupling mixes them, which can brighten a weak or forbidden transition, though not one that parity forbids.", "The remaining notes are on the crystal's structure and ground state.", "The magnetic order is undecided, since the lowest states are too close to rank with confidence.", "The gap depends on the order: in r²SCAN+U and on the same k-points, another state, with opposed spins and no net moment, has a gap that is 0.07 eV wider."]}, "run_times": {"this_property": ["HSE06 single point (10 atoms, 4×4×4 k-mesh, spin-polarised): 22 s on 16 vCPUs (Intel Xeon).", "r²SCAN+U single point with independent-particle optics (10 atoms, 6×6×6 k-mesh, 91 bands, k·p interpolation between the k-points, spin-polarised): 49 s on 4 vCPUs (Intel Xeon).", "r²SCAN+U single point with independent-particle optics (10 atoms, 6×6×6 k-mesh, 1 k-point for the optics, 19 empty bands, spin-polarised): 29 s on 4 vCPUs (Intel Xeon).", "Together these used 11 vCPU-minutes."]}}